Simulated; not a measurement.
{"formula": "Mg2HfFeRh4", "space_group": "P4/mmm", "property": "magnetic moments under pressure", "method": {"name": "r²SCAN, from cells of slightly less and more volume with the shape and atoms relaxed, at 0 K", "program": "dft", "known_error": "In our tests of r²SCAN on three strongly magnetic metals, the net moment's fall with pressure was within 12% of the measured one in two of them, but three times too small in YFe₂, and in 29 crystals whose d ln m/d ln V was 1 or more, another meta-GGA found no magnetic order in half, and typically differed by a factor of two in the rest."}, "notes": ["The values leave out spin–orbit coupling.", "The remaining notes are on the crystal's structure and ground state.", "r²SCAN puts the magnetic metals Cr, Fe and Co too low in energy beside many of their compounds, so one that has been made can seem unstable, most of all where that element is among its competing phases.", "r²SCAN can give a metal moments that are too large, or that the real one lacks, and can choose the wrong order."], "structure": {"cell": {"a": 4.373, "c": 6.208}, "sites": [["Mg", "1a", 0, 0, 0], ["Mg", "1d", 0.5, 0.5, 0.5], ["Hf", "1b", 0, 0, 0.5], ["Fe", "1c", 0.5, 0.5, 0], ["Rh", "4i", 0, 0.5, 0.2403]], "relaxed_in": "r²SCAN", "starting_structure": "a calculated one from the Open Quantum Materials Database"}, "values": {"log_moment_slope_with_log_volume": 0.4, "hydrostatic_bulk_modulus_GPa": 171}, "ground_state": {"method": "r²SCAN", "program": "dft", "energy_above_hull_meV_per_atom": 12, "magnetic_order": "ferromagnetic"}, "notes_on_the_results": {"notes": ["With 2% less and more volume (steps of 0.02 in ln V), and the shape and atoms relaxed, in the same magnetic order, the pressure changes by +3.57 and −3.26 GPa, which is a bulk modulus of 171 GPa. Each 1% of volume changes a by 0.33% and c by 0.33%.", "The integral of the spin density's size, which is 0.70 μB per atom, changes by −0.80% when squeezed and by +0.80% when stretched, so d ln m/d ln V is 0.40. The net moment changes by −0.013 and +0.014 μB per formula unit."]}, "run_times": {"this_property": ["r²SCAN relaxation in a fixed cell, 5 runs (8 atoms, 720 k-points, spin-polarised): from 11 s (1 step) to 21 s (3 steps) on 16 vCPUs, summing to 83 s."]}}